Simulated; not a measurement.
{"formula": "BaSr2GeO", "space_group": "P4/mmm", "property": "orbital make-up of the electronic states", "method": {"name": "r²SCAN+rVV10, with Löwdin's projections of the states", "program": "our DFT code", "known_error": "In our tests on 61 crystals, our DFT code and VASP agreed within 0.05 eV on a centre and 1 point on a share nine times in ten, but another choice of orbitals often changes a share by 10 to 60% of itself, and typically moves a centre by 0.1 eV, or by 0.3 for an early metal's d and 0.7 for a metal's p."}, "notes": ["Our DFT code projects the states on free atoms' orbitals, made orthogonal by Löwdin's method, and our own script averages over energy, so counts and shares are approximate.", "A shell's centre is the mean energy of the middle 80% of its filled states, over all its element's atoms, and its marks are the means around their 10% and 90% points. Its count includes its share of the bonds, so a formally empty shell has one too.", "What a shell has below the lowest energy that is counted, as in the 2s bands of N, O and F, is left out, so its count can be short.", "Energies are from the Fermi level, and states are counted down to −12 eV, or −17 for Ba 5p and Ge 4s. A shell may have gaps between its marks, so its centre is a mean and needn't be a level. Weight in a distant band can pull a mark far out, and the centre too.", "Densities of states are of both spins, and are converged to about 5%, except beside narrow peaks and in dips. Those at the Fermi level are averaged over about 0.1 eV, so beside a steep edge they take in its tail.", "The rest of the states lies in shells that aren't named, such as most elements' outer s, or in no orbital, as between the atoms. Most metals' empty p shells aren't projected on, so their neighbours' counts and shares take in part of that weight.", "The empty d shells of Ba and Sr are projected on for the shares, and not for the counts.", "The d shells of Ba and Sr are wide enough to take in part of the neighbours' states, so their weight at the Fermi level can be too high.", "These states are calculated without spin–orbit coupling, which would split Ba 5p."], "caution": "The crystal's structure or ground state is in some doubt; see the notes after the results.", "values": {"filled_shells": {"Ba 5p": {"electrons_per_atom": 5.9, "centre_eV": -13.9, "lower_mark_eV": -14.1, "upper_mark_eV": -13.3}, "Ge 4s": {"electrons_per_atom": 1.7, "centre_eV": -7.46, "lower_mark_eV": -7.6, "upper_mark_eV": -7.3}, "Ge 4p": {"electrons_per_atom": 4.3, "centre_eV": -1.32, "lower_mark_eV": -2.1, "upper_mark_eV": -0.8}, "O 2p": {"electrons_per_atom": 5.4, "centre_eV": -4.57, "lower_mark_eV": -5.2, "upper_mark_eV": -3.8}}, "states_at_the_fermi_level_per_eV_per_atom": 0.015, "mean_states_per_eV_per_atom_in_ranges_from_the_fermi_level": {"−1.5 to 0 eV": 0.5, "−0.3 to 0 eV": 0.015, "0 to 0.3 eV": 0.036, "0 to 1.5 eV": 0.41}, "shares_at_the_fermi_level_percent": {"Sr 4d": 41, "Ge 4p": 32, "Ba 5d": 17, "Ge 4s": 1, "the rest": 8}, "states_at_the_fermi_level_per_eV_per_atom_of_its_element": {"Ba 5d": 0.013, "Sr 4d": 0.015, "Ge 4s": 0.001, "Ge 4p": 0.024, "O 2p": 0.0}}, "structure": {"cell": {"a": 5.084, "c": 5.257}, "sites": [["Ba", "1a", 0, 0, 0], ["Sr", "2e", 0, 0.5, 0.5], ["Ge", "1c", 0.5, 0.5, 0], ["O", "1b", 0, 0, 0.5]], "relaxed_in": "r²SCAN+rVV10", "starting_structure": "a calculated one from the Alexandria database"}, "ground_state": {"method": "r²SCAN+rVV10", "program": "our DFT code", "energy_above_hull_meV_per_atom": 63, "magnetic_order": "none"}, "notes_on_the_results": {"notes": ["Within 1.5 eV of the Fermi level the density of states, per eV and atom and averaged over about 0.1 eV, is highest (1.02) at −1.00 eV. It stays above half of that from −1.68 to −0.73 eV, which reaches beyond those 1.5 eV. Within 1.5 eV of the Fermi level it is lowest (0.010) at −0.05 eV.", "The remaining notes are on the crystal's structure and ground state.", "The ground state's bands, in r²SCAN+rVV10, touch or overlap only slightly, and that functional can close a real gap."]}, "run_times": {"this_property": ["Our DFT code, r²SCAN+rVV10 single point with density of states, 2 runs (5 atoms, 6×6×6 k-mesh, 13×13×13 k-mesh for the density of states): 27 to 28 s each on 4 vCPUs (AMD EPYC).", "Of these, the runs added for the analysis of the shells (methods run: r²SCAN+rVV10) used 1.8 vCPU-minutes.", "Of these, the runs added for the analysis of the Fermi level (methods run: r²SCAN+rVV10) used 1.9 vCPU-minutes.", "A calculation may also rest on runs that weren't added for it."]}}